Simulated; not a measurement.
{"material": "amorphous La₀.₇Zr₀.₃O₁.₆₅ on Si₃Ge", "family": "amorphous insulators on silicon, germanium and other cubic channels", "design": {"channel": "Si3Ge", "host": "La", "guest": "Zr", "share": 0.3, "nitrogen": 0}, "what": "one periodic stack of amorphous La₀.₇Zr₀.₃O₁.₆₅ and Si₃Ge(001), with two interfaces", "formula": "La28Zr12Ge24O82Si64", "method": "A stack is periodic, with two abrupt interfaces on Si₃Ge(001), and has no native oxide, interlayer, hydrogen or fixed charge. The insulator has just enough extra anions to take the electrons of the faces' cut bonds. The channel is an unstrained, ordered cell of eight atoms, and not a random alloy. The insulator was melted and quenched between the faces by the learned potential PET-MAD, with every mass set to 25 u, under restraints that keep the channel whole, its back bonds free of anions, the anions apart and the film unpolarised. Then r²SCAN relaxed it for up to about eight steps at one k-point, with the channel's inner planes held, and lined up the two sides by the potentials at their atoms. The insulator's edges are medians over 6 cells of the glass alone, which PET-MAD quenched and r²SCAN relaxed. They are from PBE0 with 1/ε∞ of exact exchange, in one snapshot of PET-MAD's zero-point and 300 K vibrations. The channel's edges are HSE06's at r²SCAN's lattice, with the valence edge raised as spin–orbit coupling raises r²SCAN's. The code is our DFT code, but for the channel's lattice and spin–orbit shift and the glass's ε∞, which are VASP's.", "check_against_measurements": {"summary": "This method failed its check, against internal photoemission from one group on 12 channels and photoemission from seven groups on silicon. Between channels, a change in the insulator's conduction edge over the channel's valence edge was 0.68 eV off (root mean square), where 0.5 was allowed and predicting no change gives 0.70. A change of insulator was 0.69 eV off for electrons, against 0.64, and 0.87 for holes, against 0.92. Without silica, both were about twice as far off as predicting no change. Against internal photoemission, the conduction edges of insulators other than silica lay 0.5 eV too low on silicon, on average, and 0.5 eV too high on germanium. Barriers for holes were 0.7 eV too high on average, and Al₂O₃'s and HfO₂'s on silicon 0.9 to 2.3 eV too high. Nine of the alloy channels weren't compared, SiGe among them. The channel's gap, which the barrier for electrons subtracts, is unchecked, as are the density, the permittivity and the bonds.", "properties": {}}, "caveats": ["The potential feels no long-range field, and it sets where the ions near the interface end up, and so the interface's dipole. Melting eight pairs again in r²SCAN moved their mean barriers by up to 0.7 eV, and the standard errors leave that out.", "A stack has a gap if r²SCAN gives it over 0.3 eV at its one k-point. The others are averaged in, and the mean is unsound if they are the majority.", "By our own rule, a cell is partly crystallised if its cations' strongest Bragg peak is over half a perfect crystal's. Glassy ones have 0.15 to 0.4 of it, and some lie between.", "The hybrid's gaps of these glasses can miss those of real films by about 2 eV either way. Silica's is 9.9 eV against a measured 8.9 (Afanas'ev and Stesmans, 2000)."], "against_photoemission": "This very pair wasn't compared. In the check's AlLaO₃ on Si, the insulator's conduction edge over the channel's valence edge is within 0.1 eV of one group's measured value, and the barrier for holes is 0.36 eV above what follows from that group's gap of the insulator. In the check's LaLuO₃ on Si, the insulator's conduction edge over the channel's valence edge is 0.12 eV below one group's measured value, and the barrier for holes is 0.21 eV above what follows from that group's gap of the insulator. In the check's LaScO₃ on Si, the insulator's conduction edge over the channel's valence edge is 0.18 eV below one group's measured value, and the barrier for holes is within 0.1 eV of what follows from that group's gap of the insulator. This design may miss by another amount.", "this_stack": {"electron_barrier_ev": 1.831, "hole_barrier_ev": 2.721, "r2scan_gap_at_one_k_point_ev": 1.144}, "mean_of_all_stacks": {"electron_barrier_ev": 2.028, "hole_barrier_ev": 2.525, "percent_with_a_gap": 90.0}, "partly_crystallised": false, "strongest_bragg_peak_of_the_cations": 0.326, "mean_atom_of_the_channel_faces": {"bonds_to_insulator_anions": 2.062, "bonds_to_insulator_cations": 0.0, "bonds_along_the_face": 0.0, "share_with_under_four_bonds": 0.0}, "largest_force_left_ev_angstrom": 0.047, "quench_ps": 13.8, "structure_from_learned_potential": {"lattice_angstrom": [[10.99, 0.0, 0.0], [0.0, 10.99, 0.0], [0.0, 0.0, 31.732]], "sites_fractional": [["Si", 0.0279, 0.0186, 0.4365], ["Si", 0.2325, 0.2225, 0.4323], ["Si", 0.9814, 0.4793, 0.4396], ["Si", 0.2788, 0.7803, 0.4368], ["Si", 0.4919, 0.977, 0.4263], ["Si", 0.7816, 0.265, 0.4418], ["Si", 0.516, 0.5278, 0.4322], ["Si", 0.7356, 0.7188, 0.4296], ["Ge", 0.12, 0.3704, 0.3936], ["Si", 0.3777, 0.1232, 0.3889], ["Ge", 0.1267, 0.8724, 0.3924], ["Si", 0.376, 0.6346, 0.3909], ["Ge", 0.6248, 0.3657, 0.3966], ["Si", 0.8832, 0.1283, 0.3942], ["Ge", 0.6293, 0.8625, 0.3864], ["Si", 0.8832, 0.6162, 0.3908], ["Si", 0.9987, 0.2496, 0.347], ["Ge", 0.2499, 0.9991, 0.3458], ["Si", 0.0004, 0.7484, 0.3478], ["Ge", 0.2488, 0.5006, 0.349], ["Si", 0.5012, 0.2507, 0.3477], ["Ge", 0.7561, 0.0043, 0.3478], ["Si", 0.4972, 0.7466, 0.344], ["Ge", 0.7483, 0.4952, 0.348], ["Si", 0.1236, 0.1264, 0.303], ["Si", 0.3764, 0.3736, 0.303], ["Si", 0.1236, 0.6264, 0.303], ["Si", 0.3764, 0.8736, 0.303], ["Si", 0.6236, 0.1264, 0.303], ["Si", 0.8764, 0.3736, 0.303], ["Si", 0.6236, 0.6264, 0.303], ["Si", 0.8764, 0.8736, 0.303], ["Si", 0.9986, 0.0014, 0.2607], ["Si", 0.2514, 0.2486, 0.2607], ["Si", 0.9986, 0.5014, 0.2607], ["Si", 0.2514, 0.7486, 0.2607], ["Si", 0.4986, 0.0014, 0.2607], ["Si", 0.7514, 0.2486, 0.2607], ["Si", 0.4986, 0.5014, 0.2607], ["Si", 0.7514, 0.7486, 0.2607], ["Ge", 0.1236, 0.3736, 0.2174], ["Si", 0.3764, 0.1264, 0.2174], ["Ge", 0.1236, 0.8736, 0.2174], ["Si", 0.3764, 0.6264, 0.2174], ["Ge", 0.6236, 0.3736, 0.2174], ["Si", 0.8764, 0.1264, 0.2174], ["Ge", 0.6236, 0.8736, 0.2174], ["Si", 0.8764, 0.6264, 0.2174], ["Si", 0.9986, 0.2486, 0.1732], ["Ge", 0.2514, 0.0014, 0.1732], ["Si", 0.9986, 0.7486, 0.1732], ["Ge", 0.2514, 0.5014, 0.1732], ["Si", 0.4986, 0.2486, 0.1732], ["Ge", 0.7514, 0.0014, 0.1732], ["Si", 0.4986, 0.7486, 0.1732], ["Ge", 0.7514, 0.5014, 0.1732], ["Si", 0.1236, 0.1264, 0.1299], ["Si", 0.3764, 0.3736, 0.1299], ["Si", 0.1236, 0.6264, 0.1299], ["Si", 0.3764, 0.8736, 0.1299], ["Si", 0.6236, 0.1264, 0.1299], ["Si", 0.8764, 0.3736, 0.1299], ["Si", 0.6236, 0.6264, 0.1299], ["Si", 0.8764, 0.8736, 0.1299], ["Si", 0.0014, 0.0004, 0.0849], ["Si", 0.2534, 0.2464, 0.0866], ["Si", 0.0011, 0.499, 0.0884], ["Si", 0.2485, 0.754, 0.0865], ["Si", 0.4939, 0.0044, 0.0887], ["Si", 0.7557, 0.2469, 0.0872], ["Si", 0.501, 0.5016, 0.0859], ["Si", 0.7494, 0.7494, 0.0865], ["Ge", 0.1211, 0.3668, 0.0444], ["Si", 0.378, 0.1245, 0.0423], ["Ge", 0.138, 0.8878, 0.0392], ["Si", 0.375, 0.6306, 0.0439], ["Ge", 0.6356, 0.375, 0.0435], ["Si", 0.8786, 0.1281, 0.0409], ["Ge", 0.6133, 0.8768, 0.0459], ["Si", 0.888, 0.6316, 0.0457], ["Si", 0.9969, 0.2533, 0.9958], ["Ge", 0.2937, 0.9896, 0.9811], ["Si", 0.017, 0.7484, 0.001], ["Ge", 0.221, 0.5252, 0.0027], ["Si", 0.5157, 0.2406, 0.0029], ["Ge", 0.7184, 0.0231, 0.0014], ["Si", 0.4867, 0.7612, 0.9998], ["Ge", 0.8005, 0.4779, 0.9997], ["Zr", 0.8468, 0.9504, 0.6753], ["O", 0.698, 0.0039, 0.6437], ["O", 0.4252, 0.2121, 0.5445], ["La", 0.1819, 0.8537, 0.6272], ["La", 0.9608, 0.5712, 0.7132], ["La", 0.7618, 0.7558, 0.9276], ["O", 0.895, 0.4055, 0.8649], ["O", 0.6688, 0.8796, 0.8707], ["O", 0.8403, 0.8946, 0.7381], ["O", 0.2885, 0.8527, 0.6895], ["Zr", 0.697, 0.7708, 0.7356], ["O", 0.1854, 0.9278, 0.9381], ["O", 0.2804, 0.3846, 0.7915], ["O", 0.7429, 0.5927, 0.7285], ["O", 0.3832, 0.8876, 0.4477], ["O", 0.7182, 0.9561, 0.951], ["O", 0.1483, 0.4146, 0.8716], ["Zr", 0.684, 0.1934, 0.6581], ["O", 0.8378, 0.8236, 0.5585], ["O", 0.3169, 0.7094, 0.799], ["La", 0.3349, 0.6702, 0.5476], ["Zr", 0.2308, 0.0093, 0.7198], ["O", 0.9734, 0.9559, 0.4788], ["La", 0.2757, 0.0377, 0.8245], ["O", 0.4556, 0.3268, 0.9675], ["O", 0.9449, 0.1998, 0.8097], ["La", 0.2705, 0.2795, 0.9239], ["La", 0.7624, 0.9726, 0.5054], ["O", 0.6, 0.8954, 0.7791], ["O", 0.4712, 0.4852, 0.703], ["La", 0.3493, 0.6734, 0.7269], ["O", 0.3713, 0.8922, 0.8669], ["O", 0.8847, 0.1307, 0.6843], ["La", 0.549, 0.335, 0.8314], ["O", 0.9172, 0.3702, 0.9772], ["La", 0.438, 0.987, 0.5269], ["O", 0.4705, 0.1219, 0.8315], ["O", 0.1087, 0.6398, 0.9826], ["O", 0.7838, 0.7655, 0.4756], ["O", 0.7779, 0.2562, 0.6095], ["O", 0.7184, 0.1214, 0.811], ["Zr", 0.8581, 0.7085, 0.6106], ["Zr", 0.8108, 0.5608, 0.8303], ["O", 0.8725, 0.3813, 0.4521], ["O", 0.2744, 0.3184, 0.6635], ["O", 0.6738, 0.6474, 0.6065], ["O", 0.1644, 0.1376, 0.8759], ["La", 0.0225, 0.5312, 0.913], ["O", 0.3864, 0.8424, 0.9712], ["O", 0.9755, 0.5637, 0.795], ["O", 0.5457, 0.2817, 0.7607], ["O", 0.6618, 0.0995, 0.7204], ["O", 0.5285, 0.2501, 0.6301], ["La", 0.5701, 0.0563, 0.9048], ["La", 0.5242, 0.4863, 0.6312], ["O", 0.294, 0.2865, 0.4726], ["La", 0.3072, 0.5302, 0.8457], ["O", 0.7594, 0.7787, 0.6689], ["O", 0.1636, 0.9315, 0.7709], ["O", 0.172, 0.0554, 0.6585], ["La", 0.0605, 0.2495, 0.6697], ["La", 0.3044, 0.1896, 0.6096], ["O", 0.5699, 0.0185, 0.467], ["O", 0.4222, 0.6597, 0.8964], ["O", 0.3289, 0.9595, 0.5887], ["La", 0.0036, 0.7413, 0.5087], ["O", 0.9443, 0.8013, 0.961], ["La", 0.3487, 0.3016, 0.7298], ["O", 0.7435, 0.4009, 0.7954], ["La", 0.1056, 0.7453, 0.8036], ["La", 0.6512, 0.2488, 0.5554], ["O", 0.88, 0.0875, 0.8901], ["La", 0.0534, 0.4746, 0.5733], ["Zr", 0.3869, 0.3741, 0.5176], ["O", 0.4518, 0.5069, 0.478], ["O", 0.9659, 0.8594, 0.6385], ["Zr", 0.0516, 0.0275, 0.904], ["O", 0.6234, 0.0402, 0.5526], ["O", 0.9855, 0.3715, 0.7277], ["O", 0.2393, 0.4755, 0.9503], ["O", 0.1377, 0.6587, 0.7338], ["O", 0.4072, 0.661, 0.6192], ["O", 0.3851, 0.0693, 0.7484], ["O", 0.4182, 0.3902, 0.8843], ["La", 0.0705, 0.3631, 0.8014], ["O", 0.1725, 0.6838, 0.879], ["O", 0.6501, 0.567, 0.8668], ["Zr", 0.828, 0.2348, 0.8585], ["O", 0.5428, 0.4463, 0.5544], ["O", 0.0307, 0.5394, 0.4826], ["O", 0.7507, 0.2029, 0.4868], ["O", 0.521, 0.5456, 0.7881], ["O", 0.6124, 0.1428, 0.9817], ["O", 0.896, 0.6647, 0.8746], ["Zr", 0.2941, 0.7869, 0.9082], ["La", 0.5363, 0.7381, 0.8328], ["O", 0.1654, 0.1802, 0.7344], ["O", 0.1311, 0.7024, 0.5676], ["O", 0.2722, 0.4631, 0.5521], ["O", 0.5202, 0.7806, 0.5391], ["O", 0.7062, 0.347, 0.696], ["O", 0.7703, 0.5387, 0.9491], ["O", 0.9714, 0.5792, 0.6362], ["O", 0.0674, 0.1818, 0.958], ["O", 0.5766, 0.6913, 0.968], ["O", 0.3729, 0.081, 0.9413], ["La", 0.6724, 0.6332, 0.5309], ["O", 0.6613, 0.2488, 0.8864], ["Zr", 0.6192, 0.4598, 0.7418], ["La", 0.5614, 0.8232, 0.6338], ["La", 0.5516, 0.5006, 0.9307], ["O", 0.2285, 0.7441, 0.4832], ["O", 0.1082, 0.2887, 0.5984], ["O", 0.0402, 0.9194, 0.8544], ["Zr", 0.5624, 0.0747, 0.7719], ["La", 0.8207, 0.929, 0.8231], ["O", 0.6316, 0.6186, 0.4465], ["La", 0.8212, 0.2275, 0.7495], ["O", 0.8773, 0.5913, 0.5557], ["O", 0.1367, 0.1166, 0.4492], ["O", 0.5384, 0.7655, 0.7043], ["O", 0.7501, 0.7226, 0.8004]]}, "structure_after_r2scan": {"lattice_angstrom": [[10.99, 0.0, 0.0], [0.0, 10.99, 0.0], [0.0, 0.0, 31.732]], "sites_fractional": [["Si", 0.0256, 0.0205, 0.4357], ["Si", 0.2303, 0.2225, 0.4311], ["Si", 0.9775, 0.4811, 0.4378], ["Si", 0.2751, 0.7817, 0.4363], ["Si", 0.4899, 0.9759, 0.4264], ["Si", 0.7789, 0.2664, 0.4408], ["Si", 0.5147, 0.5286, 0.4314], ["Si", 0.7325, 0.7207, 0.4288], ["Ge", 0.1189, 0.3716, 0.3932], ["Si", 0.3777, 0.1235, 0.3891], ["Ge", 0.1239, 0.8734, 0.3921], ["Si", 0.3743, 0.6356, 0.391], ["Ge", 0.6219, 0.3657, 0.3966], ["Si", 0.8812, 0.1299, 0.3938], ["Ge", 0.6267, 0.8639, 0.3861], ["Si", 0.8808, 0.6187, 0.3901], ["Si", 0.9984, 0.2499, 0.3465], ["Ge", 0.2501, 0.9991, 0.3457], ["Si", 0.9997, 0.7484, 0.3471], ["Ge", 0.2489, 0.5009, 0.3485], ["Si", 0.5004, 0.2499, 0.3472], ["Ge", 0.7556, 0.0044, 0.3474], ["Si", 0.4963, 0.7462, 0.3438], ["Ge", 0.7471, 0.4951, 0.3477], ["Si", 0.1236, 0.1264, 0.303], ["Si", 0.3764, 0.3736, 0.303], ["Si", 0.1236, 0.6264, 0.303], ["Si", 0.3764, 0.8736, 0.303], ["Si", 0.6236, 0.1264, 0.303], ["Si", 0.8764, 0.3736, 0.303], ["Si", 0.6236, 0.6264, 0.303], ["Si", 0.8764, 0.8736, 0.303], ["Si", 0.9986, 0.0014, 0.2607], ["Si", 0.2514, 0.2486, 0.2607], ["Si", 0.9986, 0.5014, 0.2607], ["Si", 0.2514, 0.7486, 0.2607], ["Si", 0.4986, 0.0014, 0.2607], ["Si", 0.7514, 0.2486, 0.2607], ["Si", 0.4986, 0.5014, 0.2607], ["Si", 0.7514, 0.7486, 0.2607], ["Ge", 0.1236, 0.3736, 0.2174], ["Si", 0.3764, 0.1264, 0.2174], ["Ge", 0.1236, 0.8736, 0.2174], ["Si", 0.3764, 0.6264, 0.2174], ["Ge", 0.6236, 0.3736, 0.2174], ["Si", 0.8764, 0.1264, 0.2174], ["Ge", 0.6236, 0.8736, 0.2174], ["Si", 0.8764, 0.6264, 0.2174], ["Si", 0.9986, 0.2486, 0.1732], ["Ge", 0.2514, 0.0014, 0.1732], ["Si", 0.9986, 0.7486, 0.1732], ["Ge", 0.2514, 0.5014, 0.1732], ["Si", 0.4986, 0.2486, 0.1732], ["Ge", 0.7514, 0.0014, 0.1732], ["Si", 0.4986, 0.7486, 0.1732], ["Ge", 0.7514, 0.5014, 0.1732], ["Si", 0.1236, 0.1264, 0.1299], ["Si", 0.3764, 0.3736, 0.1299], ["Si", 0.1236, 0.6264, 0.1299], ["Si", 0.3764, 0.8736, 0.1299], ["Si", 0.6236, 0.1264, 0.1299], ["Si", 0.8764, 0.3736, 0.1299], ["Si", 0.6236, 0.6264, 0.1299], ["Si", 0.8764, 0.8736, 0.1299], ["Si", 0.0006, 0.001, 0.085], ["Si", 0.2521, 0.2473, 0.087], ["Si", 0.0002, 0.4991, 0.0887], ["Si", 0.2475, 0.7542, 0.0866], ["Si", 0.4937, 0.0046, 0.0889], ["Si", 0.7539, 0.2483, 0.0871], ["Si", 0.5011, 0.5013, 0.0861], ["Si", 0.7487, 0.7494, 0.0868], ["Ge", 0.1197, 0.3676, 0.0446], ["Si", 0.3766, 0.1262, 0.043], ["Ge", 0.1333, 0.8857, 0.0393], ["Si", 0.3738, 0.629, 0.0441], ["Ge", 0.6332, 0.3758, 0.0431], ["Si", 0.8766, 0.1282, 0.0409], ["Ge", 0.613, 0.8765, 0.0462], ["Si", 0.8854, 0.6301, 0.0459], ["Si", 0.9933, 0.2564, 0.9962], ["Ge", 0.2864, 0.9897, 0.9836], ["Si", 0.0142, 0.7443, 0.0016], ["Ge", 0.2196, 0.5241, 0.0025], ["Si", 0.5128, 0.2411, 0.003], ["Ge", 0.7157, 0.0235, 0.0017], ["Si", 0.4842, 0.7622, 0.0009], ["Ge", 0.7959, 0.4792, 0.0001], ["Zr", 0.832, 0.9525, 0.675], ["O", 0.6793, 0.0048, 0.6451], ["O", 0.4154, 0.2137, 0.5437], ["La", 0.1703, 0.8579, 0.6278], ["La", 0.9448, 0.5771, 0.7134], ["La", 0.7572, 0.7557, 0.9275], ["O", 0.883, 0.4057, 0.8644], ["O", 0.6623, 0.8826, 0.8713], ["O", 0.8223, 0.9021, 0.7383], ["O", 0.2708, 0.8569, 0.6908], ["Zr", 0.6811, 0.7751, 0.7356], ["O", 0.1775, 0.9287, 0.9406], ["O", 0.2546, 0.4207, 0.7837], ["O", 0.7258, 0.5969, 0.7288], ["O", 0.3789, 0.8891, 0.4473], ["O", 0.715, 0.9558, 0.9515], ["O", 0.139, 0.4164, 0.8696], ["Zr", 0.6656, 0.196, 0.6584], ["O", 0.8287, 0.8268, 0.558], ["O", 0.3012, 0.7279, 0.8013], ["La", 0.3253, 0.6712, 0.5482], ["Zr", 0.2113, 0.013, 0.7209], ["O", 0.971, 0.9583, 0.4784], ["La", 0.2654, 0.0221, 0.826], ["O", 0.4523, 0.324, 0.9666], ["O", 0.928, 0.1983, 0.8092], ["La", 0.2657, 0.2772, 0.9231], ["La", 0.7594, 0.9754, 0.5058], ["O", 0.5856, 0.899, 0.7802], ["O", 0.4531, 0.4919, 0.7035], ["La", 0.3335, 0.6765, 0.7298], ["O", 0.3695, 0.8916, 0.8723], ["O", 0.8646, 0.1342, 0.6844], ["La", 0.5433, 0.3311, 0.8334], ["O", 0.9116, 0.3718, 0.9777], ["La", 0.433, 0.9882, 0.5276], ["O", 0.4537, 0.1236, 0.8325], ["O", 0.1113, 0.6415, 0.9827], ["O", 0.779, 0.769, 0.4749], ["O", 0.7613, 0.2609, 0.6105], ["O", 0.7013, 0.1258, 0.8115], ["Zr", 0.8478, 0.7125, 0.6103], ["Zr", 0.7998, 0.5636, 0.8304], ["O", 0.87, 0.3823, 0.4505], ["O", 0.2614, 0.3189, 0.6629], ["O", 0.6652, 0.6503, 0.6062], ["O", 0.1609, 0.1343, 0.8757], ["La", 0.0165, 0.5309, 0.9128], ["O", 0.3815, 0.8431, 0.9733], ["O", 0.9611, 0.5648, 0.7945], ["O", 0.5267, 0.2886, 0.7627], ["O", 0.6384, 0.1082, 0.7209], ["O", 0.512, 0.2515, 0.6294], ["La", 0.5589, 0.0527, 0.9063], ["La", 0.514, 0.4881, 0.6323], ["O", 0.2901, 0.2903, 0.4711], ["La", 0.2968, 0.5352, 0.8451], ["O", 0.7498, 0.7796, 0.6694], ["O", 0.1391, 0.9365, 0.771], ["O", 0.156, 0.06, 0.6589], ["La", 0.0437, 0.2507, 0.6697], ["La", 0.2907, 0.1933, 0.6087], ["O", 0.567, 0.0159, 0.4676], ["O", 0.4117, 0.6574, 0.8987], ["O", 0.3218, 0.961, 0.5894], ["La", 0.9976, 0.7432, 0.508], ["O", 0.9406, 0.7939, 0.9612], ["La", 0.3312, 0.3061, 0.7297], ["O", 0.7267, 0.4089, 0.7946], ["La", 0.0881, 0.7466, 0.805], ["La", 0.641, 0.2509, 0.5553], ["O", 0.8759, 0.0907, 0.8913], ["La", 0.0436, 0.4774, 0.5739], ["Zr", 0.38, 0.3765, 0.5171], ["O", 0.4523, 0.5058, 0.4774], ["O", 0.953, 0.8637, 0.638], ["Zr", 0.0458, 0.028, 0.905], ["O", 0.6172, 0.0425, 0.5526], ["O", 0.9648, 0.3753, 0.7264], ["O", 0.2316, 0.4708, 0.9504], ["O", 0.1198, 0.6683, 0.7346], ["O", 0.3957, 0.6622, 0.6192], ["O", 0.3666, 0.0684, 0.7501], ["O", 0.4074, 0.3918, 0.883], ["La", 0.0562, 0.3642, 0.7998], ["O", 0.1644, 0.6845, 0.8807], ["O", 0.6415, 0.572, 0.8678], ["Zr", 0.8196, 0.234, 0.8597], ["O", 0.5326, 0.4494, 0.5549], ["O", 0.0243, 0.5437, 0.4809], ["O", 0.7467, 0.2067, 0.4863], ["O", 0.5048, 0.5617, 0.7875], ["O", 0.6083, 0.1411, 0.9824], ["O", 0.8891, 0.6651, 0.8743], ["Zr", 0.2861, 0.7843, 0.912], ["La", 0.5268, 0.7428, 0.8347], ["O", 0.1494, 0.1878, 0.7353], ["O", 0.1231, 0.7089, 0.5679], ["O", 0.2617, 0.4629, 0.5512], ["O", 0.511, 0.7827, 0.5414], ["O", 0.681, 0.3525, 0.6956], ["O", 0.7617, 0.538, 0.9497], ["O", 0.9603, 0.5838, 0.6363], ["O", 0.0636, 0.1864, 0.958], ["O", 0.5714, 0.6938, 0.9677], ["O", 0.3649, 0.082, 0.9441], ["La", 0.6632, 0.6362, 0.531], ["O", 0.6526, 0.2439, 0.8878], ["Zr", 0.6007, 0.4665, 0.7427], ["La", 0.5466, 0.8241, 0.6322], ["La", 0.5417, 0.5018, 0.931], ["O", 0.2232, 0.7466, 0.4826], ["O", 0.0918, 0.2917, 0.5986], ["O", 0.033, 0.9194, 0.8557], ["Zr", 0.5443, 0.0775, 0.7728], ["La", 0.8078, 0.9339, 0.8217], ["O", 0.6307, 0.6184, 0.4454], ["La", 0.8015, 0.2326, 0.7495], ["O", 0.8677, 0.595, 0.5552], ["O", 0.1348, 0.1175, 0.4488], ["O", 0.5239, 0.7709, 0.704], ["O", 0.7413, 0.7274, 0.8007]]}, "definitions": "The barrier for holes is the channel's valence edge less the insulator's, and that for electrons is the insulator's conduction edge less the channel's. By our own rule, the glass's valence edge passes over one filled level for every 20 anions, which in oxides usually puts it 0.2 to 0.7 eV under the highest, and with nitrogen can put it further. Its conduction edge passes over up to as many empty levels that are spread over fewer than ten atoms.", "run_times": ["r²SCAN and HSE06 on the channel's crystal in our DFT code (8 atoms): 120 s on 16 vCPUs (Intel Xeon).", "melt, quench and vibrations of the glass with PET-MAD, 6 runs (98 atoms): 1,840 to 1,894 s each on 4 vCPUs (AMD EPYC).", "r²SCAN relaxation of the glass in our DFT code, 6 runs (98 atoms): 285 to 915 s each on 16 vCPUs (AMD EPYC, Intel Xeon).", "levels of the glass in our DFT code, once with HSE06 and twice with dielectric-dependent PBE0, 6 runs (98 atoms): 290 to 583 s each on 16 vCPUs (AMD EPYC).", "melt and quench of the insulator on the channel with PET-MAD, 10 runs (210 atoms): 434 to 1,147 s each on 16 vCPUs (AMD EPYC, Intel Xeon).", "r²SCAN relaxation of the stack in our DFT code, 10 runs (210 atoms): 219 to 472 s each on 16 vCPUs (AMD EPYC, Intel Xeon)."]}